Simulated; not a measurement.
{"formula": "AgGa6Al", "space_group": "P-1", "property": "plasma frequency and Fermi velocity", "method": {"name": "r²SCAN", "program": "The DFT code and BoltzTraP2 26.3.1", "known_error": "In our tests on 28 metals, its plasma frequencies missed the measured ones by 13% in the median and were mostly too high, most of all in the magnets Fe and FeSn, at 1.7 and 2.6 times the measured."}, "notes": ["BoltzTraP2 interpolated the bands from 15992 irreducible k-points. The sums over the Fermi surface are at 300 K, without spin–orbit coupling. The plasma frequency is Drude's, unscreened. All electrons are taken to have one mean free path λ, which isn't calculated. Correlations that make electrons heavier are left out."], "structure": {"cell": {"a": 4.478, "b": 5.963, "c": 6.728, "alpha": 99.8, "beta": 109.4, "gamma": 111.12}, "sites": [["Ag", "1a", 0, 0, 0], ["Ga", "2i", 0.1643, 0.4395, 0.8873], ["Ga", "2i", 0.3539, 0.2301, 0.4687], ["Ga", "2i", 0.3955, 0.0215, 0.7752], ["Al", "1g", 0, 0.5, 0.5]], "relaxed_in": "r²SCAN", "starting_structure": "a calculated one from the Alexandria database"}, "values": {"plasma_frequency_eV": 6.62, "rms_fermi_velocity_1e5_m_per_s": 9.69, "resistivity_times_mean_free_path_1e-16_ohm_m2": 11.7, "lowest_plasma_frequency_eV": 5.65, "highest_plasma_frequency_eV": 7.15, "resistivity_times_mean_free_path_along_best_axis_1e-16_ohm_m2": 10.4, "resistivity_times_mean_free_path_along_worst_axis_1e-16_ohm_m2": 14.8}, "ground_state": {"method": "r²SCAN", "program": "dft", "energy_above_hull_meV_per_atom": 110, "magnetic_order": "none"}, "notes_on_the_results": {"notes": ["The plasma frequency is 7.15 eV at 10° from the normal to the ac plane, 6.95 at 7° from a and 5.65 at 20° from [101], with a root mean square of 6.62. On their own k-mesh, these sums have 0.33 states per eV and atom at the Fermi level.", "The resistivity times λ is 10.4 × 10⁻¹⁶ Ω m² at 8° from the normal to the ac plane, 10.7 along a and 14.8 at 20° from [101], with a harmonic mean of 11.7."]}, "run_times": {"this_property": ["r²SCAN single point with band energies, 18 runs (8 atoms, 336 k-points): from 7 s (bands at 290 k-points) to 33 s (bands at 1,841 k-points) on 16 vCPUs (AMD EPYC), summing to 6.7 min.", "BoltzTraP2, band interpolation and Boltzmann transport, 3 runs (8 atoms): from 14 s (6 bands, 290 irreducible k-points) to 30 s (7 bands, 2,048 irreducible k-points) on 4 vCPUs (AMD EPYC), summing to 58 s.", "BoltzTraP2, band interpolation and Boltzmann transport, 2 runs (8 atoms, 7 bands): 1.7 min (5,522 irreducible k-points) and 13 min (15,992 irreducible k-points) on 32 vCPUs.", "Together these used 9.6 vCPU-hours."]}}